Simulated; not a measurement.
{"formula": "PuIr4B4", "space_group": "P4_2/n", "property": "relaxed structure and formation energy", "method": {"name": "r²SCAN", "program": "dft", "known_error": "On compounds of Pa to Cm in our tests, with or without rVV10, it missed over 50 measured formation enthalpies by 0.07 to 0.08 eV per atom and 147 volumes by 2.2% on average."}, "notes": ["A learned potential took the relaxation's first steps, and DFT finished it. No distortion of lower symmetry was looked for, except any that an order of spins or orbitals brings, so the crystal may be unstable against one.", "The values with spin–orbit coupling rest on a further run, with no atom moved and the spins started along c. All the others leave it out. With Pa to Cm we haven't tested the coupling's effect on the formation energy against measurement, and it can differ much between functionals and between programs.", "The hull is built from a list of measured and predicted phases of these elements, in the same method. Most of those were relaxed by a learned potential and then loosely by DFT, which in a few left the potential's cell as it was.", "In our tests the cohesive energies of 22 transition metals missed by 0.4 eV per atom on average, and a compound carries its elements' errors in proportion.", "In our tests the cohesive energies of Th to Cm missed by up to 1 eV per atom.", "The density takes Pu's mass number as 244.", "The states at the Fermi level are averaged over about 0.1 eV.", "Our list of phases has no other structure of this formula, so none was compared.", "A partly filled 5f shell has several states in r²SCAN, and a calculation can end in one that is up to 0.1 eV per atom above the lowest, with another gap and another ranking of the magnetic orders. In our tests, r²SCAN's volumes for metals with moments on plutonium ran from 6% too small to 10% too large.", "The moments on plutonium are the spins alone, without the orbital moment, which opposes the spin and is usually as large or larger. The real moments on plutonium, and their order, may be quite different, and in many such metals they vanish. With five 5f electrons plutonium's real moment is about 1 μB at most, and with six it is zero, so a larger spin here doesn't mean a larger real moment.", "Plutonium has no stable isotope, so this crystal is radioactive.", "r²SCAN can give a metal moments that are too large, or that the real one lacks, and can choose the wrong order."], "caution": "Some of these results are doubtful; see the notes after them.", "structure": {"origin_choice": 2, "cell": {"a": 7.656, "c": 3.947}, "sites": [["Pu", "2a", 0.25, 0.25, 0.25], ["Ir", "8g", 0.0904, 0.6404, 0.1416], ["B", "8g", 0.0267, 0.9067, 0.1415]], "relaxed_in": "r²SCAN", "before_relaxation": {"source": "a calculated one from the Materials Project", "space_group": "P4_2/n", "origin_choice": 2, "cell": {"a": 7.678, "c": 3.936}, "sites": [["Pu", "2a", 0.25, 0.25, 0.25], ["Ir", "8g", 0.0882, 0.6411, 0.1377], ["B", "8g", 0.0244, 0.9063, 0.1374]]}}, "values": {"formation_energy_eV_per_atom": -0.569, "energy_above_hull_meV_per_atom": 0, "cohesive_energy_eV_per_atom": 6.85, "band_gap_eV": 0.0, "states_at_fermi_level_per_eV_per_atom": 0.28, "unenhanced_sommerfeld_coefficient_mJ_per_K2_per_mol_of_atoms": 0.66, "density_g_per_cm3": 15.16, "volume_Å3_per_atom": 12.85, "magnetic_order": "antiferromagnetic", "kind_of_order_is_decided_in_this_method": true, "net_moment_μB_per_formula_unit": 0.0, "formation_energy_with_spin_orbit_eV_per_atom": -0.548, "band_gap_with_spin_orbit_eV": 0.0, "states_at_fermi_level_with_spin_orbit_per_eV_per_atom": 0.37, "dimensions_of_bonding": 3, "is_polar": false, "nearest_neighbours_Å": {"B–B": 1.86, "Ir–B": 2.09, "Pu–B": 2.88}, "neighbours": {"Pu": "12 B (4 at 2.88, 4 at 3.16 and 4 at 3.42 Å) and 8 Ir (4 at 3.14 and 4 at 3.26 Å)", "Ir": "4 B (1 at 2.09, 1 at 2.10 and 2 at 2.16 Å), 6 Ir (1 at 2.79, 4 at 2.88 and 1 at 2.96 Å) and 2 Pu at 3.14 and 3.26 Å", "B": "1 B at 1.86 Å, 4 Ir (1 at 2.09, 1 at 2.10 and 2 at 2.16 Å) and 3 Pu (1 at 2.88, 1 at 3.16 and 1 at 3.42 Å)"}, "shortest_distances_of_other_pairs_Å": {"Pu–Pu": 3.95}, "lowest_mixture_of_other_formulas": [{"formula": "Pu2Ir5B4", "space_group": "Fmmm", "share_of_atoms": 0.524, "formation_energy_eV_per_atom": -0.731, "structure_is_from": "OQMD"}, {"formula": "IrB", "space_group": "Cmcm", "share_of_atoms": 0.381, "formation_energy_eV_per_atom": -0.26, "structure_is_by_analogy": true}, {"formula": "PuIrB4", "space_group": "I4/mmm", "share_of_atoms": 0.095, "formation_energy_eV_per_atom": -0.626, "structure_is_by_analogy": true}], "energy_above_that_mixture_meV_per_atom": -27}, "notes_on_the_results": {"notes": ["The formation energy is relative to distorted δ-Pu (not its usual form, antiferromagnetic in r²SCAN, unlike the real metal), fcc Ir and α-rhombohedral B.", "The relaxed crystal is itself among the listed phases, one from the Materials Project, and the Materials Project or the COD lists a sample in its space group.", "In its magnetic order, a distortion strains the crystal by up to 0.6% and shifts atoms by up to 0.06 Å, which is averaged out in the structure that is given.", "It has no gap, as the valence and conduction bands overlap, by at least 0.63 eV. DFT can miss strong correlation in the 5f bands of plutonium, so the real states at the Fermi level may be quite different.", "With spin–orbit coupling it has no gap, as the valence and conduction bands overlap by at least 0.46 eV. Without it there is none, as they overlap by at least 0.63 eV. The two overlaps come from different k-points, so a change in them needn't all be the coupling's."]}, "run_times": {"relaxation_and_ground_state": ["r²SCAN single point (18 atoms, 54 k-points, spin-polarised): 38 s on 4 vCPUs (AMD EPYC).", "r²SCAN single point, 11 runs (spin-polarised): from 19 s (18 atoms, 192 k-points, light settings) to 3.4 min (36 atoms, 96 k-points, light settings) on 16 vCPUs (AMD EPYC), summing to 17 min.", "r²SCAN relaxation, 4 runs (spin-polarised): from 99 s (18 atoms, 160 k-points, 7 steps) to 22 min (36 atoms, 210 k-points, 4 steps) on 16 vCPUs (AMD EPYC), summing to 40 min.", "r²SCAN single point with band energies, 3 runs (36 atoms, 210 k-points, spin-polarised): from 2.4 min (bands at 15 k-points) to 5.2 min (bands at 154 k-points) on 16 vCPUs (AMD EPYC), summing to 11 min.", "r²SCAN single point with density of states (36 atoms, 48 k-points, 384-point k-mesh for the density of states, spin-polarised): 87 s on 16 vCPUs (AMD EPYC).", "r²SCAN+SOC single point with density of states (36 atoms, 48 k-points, 384-point k-mesh for the density of states): 37 min on 16 vCPUs (AMD EPYC).", "r²SCAN+SOC single point with band energies (36 atoms, 48 k-points, bands at 15 k-points): 19 min on 16 vCPUs (AMD EPYC).", "Together these used 33 vCPU-hours."]}}